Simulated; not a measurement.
{"material": "amorphous SiO₂/largely crystalline HfO₂ with an oxide layer of 50% Mg and 50% Sc", "family": "dipole layers between amorphous silica and largely crystalline hafnia", "design": {"dopant": "Sc", "codopant": "Mg", "share": 50}, "added_cations_1e14_per_cm2": {"Mg": 3.63, "Sc": 3.63}, "method": "Learned potentials made this structure. NEP89 quenched the two films, and PET-MAD relaxed them, and then, with every mass set to 25 u, melted the middle of the stack at 5000 K, held it at 3200 K for 4.5 ps, cooled it to 1400 K in 9 ps and then to 100 K, and relaxed it. r²SCAN at 500 eV (PAW, Γ point, dipole correction) then relaxed it for up to 12 steps, towards 0.12 eV/Å. Atoms tagged 0 stayed where the potentials put them, and those tagged 2 moved as one body. The undoped stacks' and crystalline oxides' values were calculated beforehand in the DFT code, with the same PAW files. A threshold shift is the vacuum step of a blank, which is the same stack with a layer of HfO₂, less this stack's.", "check_against_measurements": "This method missed its check: for six elements, differences between mean shifts were 0.32 V off, where 0.25 was allowed and predicting no change gives 0.44. That supports a large change's direction, and not its size. The other quantities are unchecked. Measured with Sc alone, in other stacks: −0.05 V for a whole film of its oxide, with fixed charge taken out (Adachi et al., ECS Transactions 11(4), 157, 2007).", "limits": "There is no silicon channel, gate metal or fixed charge, and the layer was put at the interface by hand. The potentials have no explicit long-range electrostatics. PET-MAD's energies favour large dipoles more than r²SCAN's do, so it probably exaggerates differences between layers. The slab's free faces can set its gap. The melt's height is fixed by an assumed volume for each oxide, which the added thickness mostly repeats.", "note": "This is one small glass. Its step scatters from glass to glass by 0.6 to 1.2 V, depending on the layer, so only the mean of many is a prediction. A state's shares are as the DFT code divides it among the atoms, and another division would give other shares.", "zero_of_the_shifts": "The blank only adds HfO₂ to HfO₂, which should shift nothing, yet its vacuum step lies 0.26 ± 0.05 V from that of the stack with no layer, for an unknown cause. So the zero of these shifts is unsure by about that much, and those from the blank were mostly more negative than the measured ones.", "threshold_shift_of_all_cells_V": {"mean": -0.277, "standard_error": 0.072, "cells": 128, "mean_from_the_stack_with_no_layer": -0.012}, "r2SCAN": {"vacuum_step_hafnia_less_silica_eV": -0.773, "slab_gap_eV": 4.159, "highest_filled_state_shares": {"O": 0.95, "Si": 0.0, "Hf": 0.04, "Mg": 0.0, "Sc": 0.0}, "lowest_empty_state_shares": {"O": 0.51, "Si": 0.05, "Hf": 0.37, "Mg": 0.03, "Sc": 0.05}, "threshold_shift_V": -0.592, "largest_force_left_eV_per_angstrom": 0.085, "dopants": {"Mg": {"effective_coordination_number": 4.42, "oxygen_bond_angstrom": 2.059, "share_of_its_oxygens_on_Si": 0.33, "share_of_its_oxygens_on_Hf": 0.67}, "Sc": {"effective_coordination_number": 4.67, "oxygen_bond_angstrom": 2.057, "share_of_its_oxygens_on_Si": 0.35, "share_of_its_oxygens_on_Hf": 0.59}}, "Si_O_Si_bridges": 43, "oxygens_on_one_Si": 10, "O_O_bonds": 0}, "structure_from_the_learned_potentials": {"cell_angstrom": [10.5, 10.5, 29.0], "elements": "O O O O O Si Si O Si Si Si Si O O O O O O Si O O O Si O Si Si O Si Si O O O O O O Si O O O O Si O O O O Si Si Si O O O Si Si Si O O O O O O O Si O O O Si O O Si Si O O Hf O O O Hf Hf O O O O Hf O O Hf O O Hf O Hf O O O Hf O O O O O Hf Hf O O O O O O O Hf O O O O O O O Hf Hf Hf Hf O O O O O Hf O O Hf Hf O O Hf Hf O O Hf Hf O Hf Hf O O Mg O O Mg O Sc O O Sc Mg O Sc O Sc Mg O O O", "tags": "000111011101001011000011101100111010001100010100101011000010011110001111122112112121112111222211122221122222211211121122211122222212112112111221111111111111111111", "positions_angstrom": [[0.65, 7.372, 8.924], [7.923, 1.244, 9.153], [8.606, 9.774, 6.14], [5.597, 1.052, 17.594], [3.79, 8.822, 10.653], [7.386, 7.23, 10.25], [7.054, 9.508, 6.583], [6.774, 6.035, 11.182], [8.334, 2.795, 9.433], [5.537, 5.351, 12.017], [3.577, 5.791, 7.515], [1.531, 8.523, 14.128], [9.646, 9.429, 8.448], [1.666, 3.479, 5.588], [8.93, 7.79, 10.453], [0.365, 2.667, 7.686], [3.84, 2.785, 13.722], [2.338, 8.468, 12.707], [6.63, 6.561, 7.318], [2.725, 1.775, 7.21], [2.504, 6.864, 6.916], [7.392, 6.573, 8.763], [6.581, 0.379, 13.401], [0.828, 2.059, 11.517], [7.667, 3.199, 12.176], [6.426, 0.661, 8.891], [5.458, 0.397, 10.129], [0.081, 3.484, 11.31], [10.016, 9.482, 6.88], [9.395, 3.806, 5.816], [2.851, 2.814, 10.021], [9.799, 3.223, 9.927], [5.492, 10.08, 12.47], [0.58, 0.2, 6.697], [6.394, 8.468, 10.547], [1.262, 1.297, 7.7], [8.175, 3.65, 8.129], [7.003, 2.709, 5.889], [7.31, 3.238, 10.609], [4.244, 4.808, 11.115], [0.353, 3.848, 6.54], [1.536, 0.612, 9.128], [5.041, 6.431, 7.607], [2.641, 0.371, 11.467], [3.737, 4.37, 6.769], [2.339, 9.256, 11.317], [5.783, 1.675, 6.198], [3.136, 2.977, 6.204], [7.333, 1.728, 12.801], [4.432, 2.27, 5.471], [4.617, 8.684, 15.198], [7.929, 3.869, 6.542], [2.844, 4.456, 10.301], [1.982, 1.499, 10.499], [6.676, 9.743, 8.156], [6.801, 7.912, 6.413], [5.627, 1.62, 7.833], [6.175, 0.134, 5.757], [4.959, 6.282, 13.156], [0.434, 5.36, 7.156], [0.163, 8.031, 6.463], [10.217, 8.454, 9.663], [0.837, 9.082, 10.686], [6.438, 4.114, 12.829], [7.337, 8.837, 16.532], [0.928, 6.899, 7.369], [2.892, 5.455, 8.947], [7.207, 5.324, 6.431], [5.244, 9.511, 10.958], [2.934, 3.4, 14.917], [1.324, 4.584, 11.069], [1.384, 3.834, 14.754], [1.577, 10.432, 19.409], [1.557, 0.229, 21.516], [10.301, 8.335, 23.526], [10.352, 1.348, 19.924], [3.401, 7.868, 18.377], [3.304, 1.646, 21.999], [7.855, 6.664, 14.814], [8.254, 6.573, 17.797], [6.806, 0.276, 23.47], [1.234, 1.167, 17.787], [10.302, 6.894, 22.002], [3.283, 6.593, 19.923], [4.937, 6.514, 17.863], [8.511, 5.313, 19.446], [5.053, 8.009, 21.712], [1.743, 9.012, 17.796], [10.498, 7.724, 17.876], [10.319, 4.061, 19.775], [5.054, 9.482, 23.101], [8.564, 5.481, 21.516], [3.303, 0.277, 23.472], [8.55, 8.007, 21.714], [6.836, 2.711, 17.874], [3.312, 1.316, 19.617], [7.694, 9.872, 13.935], [6.8, 8.335, 23.529], [5.053, 2.76, 21.709], [6.805, 5.525, 23.471], [5.054, 4.232, 23.099], [1.564, 5.164, 19.428], [10.193, 6.126, 16.241], [10.306, 5.526, 23.476], [3.304, 5.527, 23.474], [3.304, 8.337, 23.527], [8.565, 0.229, 21.516], [1.556, 5.479, 21.517], [10.306, 0.275, 23.474], [8.328, 5.357, 16.174], [3.586, 4.834, 15.494], [8.554, 2.758, 21.714], [1.409, 3.87, 17.708], [10.154, 9.333, 19.215], [6.789, 6.548, 19.91], [1.553, 8.007, 21.715], [10.441, 8.39, 13.943], [10.31, 2.643, 18.33], [3.302, 6.897, 22.001], [6.801, 6.896, 22.002], [1.554, 9.482, 23.101], [1.763, 6.518, 17.83], [6.947, 9.382, 19.406], [6.892, 4.071, 19.419], [5.058, 0.233, 21.516], [10.306, 3.085, 23.523], [8.554, 9.481, 23.101], [6.802, 3.086, 23.525], [1.556, 2.758, 21.712], [1.556, 4.231, 23.101], [8.512, 0.069, 19.434], [3.306, 3.085, 23.526], [4.996, 3.6, 17.911], [5.051, 5.13, 19.342], [6.803, 1.648, 22.0], [10.298, 6.631, 19.696], [1.982, 9.992, 14.757], [8.557, 4.231, 23.1], [5.166, 0.03, 19.367], [3.31, 9.32, 19.79], [8.668, 8.479, 14.986], [10.305, 1.644, 21.999], [5.055, 5.482, 21.515], [6.792, 1.419, 19.863], [1.033, 10.286, 16.404], [2.153, 7.216, 14.955], [9.986, 9.043, 16.451], [3.538, 0.795, 14.408], [6.998, 3.698, 15.945], [4.21, 6.846, 14.843], [5.651, 0.954, 14.63], [4.926, 9.103, 17.896], [1.52, 5.42, 15.958], [5.698, 3.086, 14.538], [3.234, 4.096, 19.58], [3.218, 2.658, 18.016], [8.818, 3.981, 17.735], [5.769, 9.895, 16.205], [6.651, 7.79, 18.211], [3.119, 2.135, 15.984], [8.625, 1.415, 17.897], [9.265, 3.645, 12.367]]}, "structure_after_r2SCAN": {"cell_angstrom": [10.5, 10.5, 29.0], "elements": "O O O O O Si Si O Si Si Si Si O O O O O O Si O O O Si O Si Si O Si Si O O O O O O Si O O O O Si O O O O Si Si Si O O O Si Si Si O O O O O O O Si O O O Si O O Si Si O O Hf O O O Hf Hf O O O O Hf O O Hf O O Hf O Hf O O O Hf O O O O O Hf Hf O O O O O O O Hf O O O O O O O Hf Hf Hf Hf O O O O O Hf O O Hf Hf O O Hf Hf O O Hf Hf O Hf Hf O O Mg O O Mg O Sc O O Sc Mg O Sc O Sc Mg O O O", "tags": "000111011101001011000011101100111010001100010100101011000010011110001111122112112121112111222211122221122222211211121122211122222212112112111221111111111111111111", "positions_angstrom": [[0.65, 7.372, 8.924], [7.923, 1.244, 9.153], [8.606, 9.774, 6.14], [5.592, 1.2, 17.64], [3.798, 8.831, 10.733], [7.386, 7.248, 10.248], [7.054, 9.508, 6.583], [6.764, 6.065, 11.182], [8.328, 2.8, 9.438], [5.52, 5.399, 12.025], [3.577, 5.791, 7.515], [1.486, 8.706, 14.209], [9.646, 9.429, 8.448], [1.666, 3.479, 5.588], [8.934, 7.797, 10.447], [0.365, 2.667, 7.686], [3.818, 2.996, 13.77], [2.308, 8.598, 12.795], [6.63, 6.561, 7.318], [2.725, 1.775, 7.21], [2.504, 6.864, 6.916], [7.392, 6.573, 8.763], [6.548, 0.472, 13.436], [0.822, 2.079, 11.51], [7.655, 3.249, 12.171], [6.426, 0.661, 8.891], [5.444, 0.398, 10.116], [0.074, 3.506, 11.306], [10.016, 9.482, 6.88], [9.395, 3.806, 5.816], [2.846, 2.833, 10.015], [9.795, 3.215, 9.927], [5.536, 10.127, 12.474], [0.58, 0.2, 6.697], [6.406, 8.497, 10.547], [1.262, 1.297, 7.7], [8.175, 3.65, 8.129], [7.003, 2.709, 5.889], [7.301, 3.259, 10.603], [4.238, 4.833, 11.118], [0.353, 3.848, 6.54], [1.536, 0.612, 9.128], [5.041, 6.431, 7.607], [2.645, 0.411, 11.458], [3.737, 4.37, 6.769], [2.341, 9.298, 11.359], [5.783, 1.675, 6.198], [3.136, 2.977, 6.204], [7.332, 1.785, 12.807], [4.432, 2.27, 5.471], [4.618, 8.818, 15.22], [7.929, 3.869, 6.542], [2.841, 4.472, 10.308], [1.974, 1.522, 10.49], [6.676, 9.743, 8.156], [6.801, 7.912, 6.413], [5.627, 1.62, 7.833], [6.175, 0.134, 5.757], [4.939, 6.346, 13.146], [0.434, 5.36, 7.156], [0.163, 8.031, 6.463], [10.228, 8.461, 9.67], [0.856, 9.08, 10.694], [6.434, 4.171, 12.829], [7.312, 8.994, 16.626], [0.928, 6.899, 7.369], [2.892, 5.455, 8.947], [7.207, 5.324, 6.431], [5.258, 9.535, 10.987], [2.924, 3.622, 14.971], [1.319, 4.601, 11.064], [1.369, 4.028, 14.803], [1.548, 10.604, 19.485], [1.515, 0.378, 21.592], [10.259, 8.483, 23.602], [10.316, 1.502, 19.997], [3.358, 8.031, 18.457], [3.262, 1.794, 22.076], [7.79, 6.81, 14.888], [8.2, 6.73, 17.87], [6.764, 0.424, 23.547], [1.205, 1.349, 17.856], [10.26, 7.043, 22.079], [3.235, 6.749, 19.996], [4.9, 6.678, 17.962], [8.467, 5.472, 19.525], [5.011, 8.157, 21.789], [1.697, 9.192, 17.885], [10.455, 7.898, 17.966], [10.279, 4.214, 19.862], [5.012, 9.63, 23.177], [8.522, 5.629, 21.593], [3.261, 0.425, 23.548], [8.508, 8.155, 21.791], [6.797, 2.872, 17.944], [3.271, 1.476, 19.676], [7.652, 10.001, 14.047], [6.758, 8.483, 23.605], [5.011, 2.908, 21.785], [6.763, 5.673, 23.548], [5.012, 4.38, 23.176], [1.516, 5.33, 19.5], [10.136, 6.301, 16.291], [10.264, 5.674, 23.552], [3.262, 5.675, 23.55], [3.262, 8.485, 23.603], [8.523, 0.377, 21.593], [1.514, 5.627, 21.593], [10.264, 0.423, 23.55], [8.278, 5.52, 16.257], [3.555, 5.054, 15.55], [8.512, 2.906, 21.79], [1.352, 4.059, 17.77], [10.099, 9.497, 19.284], [6.753, 6.704, 19.986], [1.511, 8.156, 21.792], [10.396, 8.579, 14.012], [10.265, 2.811, 18.412], [3.26, 7.045, 22.078], [6.759, 7.044, 22.079], [1.512, 9.63, 23.178], [1.717, 6.695, 17.901], [6.901, 9.545, 19.483], [6.858, 4.231, 19.489], [5.016, 0.381, 21.592], [10.264, 3.233, 23.6], [8.512, 9.629, 23.178], [6.76, 3.234, 23.601], [1.514, 2.906, 21.788], [1.514, 4.379, 23.177], [8.466, 0.231, 19.514], [3.264, 3.234, 23.602], [4.958, 3.761, 17.996], [5.011, 5.289, 19.422], [6.761, 1.796, 22.077], [10.255, 6.788, 19.765], [1.939, 10.178, 14.829], [8.515, 4.379, 23.177], [5.129, 0.194, 19.426], [3.274, 9.476, 19.868], [8.626, 8.613, 15.082], [10.263, 1.792, 22.076], [5.013, 5.63, 21.591], [6.741, 1.578, 19.932], [0.978, 10.455, 16.488], [2.103, 7.413, 15.048], [9.948, 9.202, 16.53], [3.472, 1.009, 14.498], [6.959, 3.833, 16.006], [4.15, 7.014, 14.805], [5.587, 1.083, 14.625], [4.872, 9.273, 17.946], [1.468, 5.605, 16.038], [5.683, 3.206, 14.587], [3.177, 4.255, 19.644], [3.163, 2.842, 18.092], [8.783, 4.149, 17.81], [5.743, 10.04, 16.256], [6.601, 7.948, 18.296], [3.12, 2.36, 16.042], [8.592, 1.577, 17.976], [9.259, 3.692, 12.35]]}, "run_times": ["melt and quench of 2 cells with the learned potential PET-MAD, 64 runs (162 atoms): 2,001 to 4,975 s each on 4 vCPUs (AMD EPYC, Intel Xeon).", "r²SCAN relaxation, 128 runs (162 atoms): 108 to 693 s each on 16 vCPUs (AMD EPYC, Intel Xeon).", "HSE06 single point, 4 runs (162 atoms): 415 to 692 s each on 16 vCPUs (AMD EPYC)."]}